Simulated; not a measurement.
{"step": "AlCl2* + NiCl2* → AlCl3* + NiCl*", "face": "NiAl(110)", "about": "Part of a network of reactions for the thermal atomic layer deposition of NiAl on itself. The slab was cut from the crystal at rev-vdW-DF2's lattice (a = 2.881 Å), and is 6.2 Å thick, with its lowest 50% of atoms held and Al and Ni outermost. In rev-vdW-DF2 it had the lowest surface energy of 8 endings of 5 low-index faces that aren't polar, each in its smallest cell, at chemical potentials midway between those of the film's equilibria with its two neighbouring solids. In rev-vdW-DF2's tests of this slab with Cl, CO and an adatom, a finer k-mesh than the energies' moved an energy of adsorption by up to 0.02 eV (1.2%), a wider cell (where the site was the same) by 0.01 eV (1.1%), and more held layers by 0.04 eV (2.9%), where the percentages are of those energies' mean size.", "method": "Plane-wave PAW DFT in our DFT code. rev-vdW-DF2 made the structures and vibrations, from starts that learned potentials proposed, and r²SCAN+rVV10, optB88-vdW and RPBE are single points on those structures. optB88-vdW is close kin to rev-vdW-DF2, so their agreement shows little, and RPBE has no dispersion, so it binds large fragments too weakly. A star marks what is adsorbed. Each fragment is alone in its cell on a clean face, where a film that grows is crowded and rough. Energies are electronic, with no zero-point energy unless they say so. The slab is Al32Ni32, with its lowest 32 atoms held, in a cell of 0.94 nm² by 22.5 Å, with a dipole correction. Its k-mesh is 2×2 shifted for structures and 3×3 for energies, which are extrapolated from a Gaussian smearing of 0.2 eV. Each energy had a search for lower electronic states. rev-vdW-DF2's also tested for a magnet, and the other methods have spin only where it found one. Wavenumbers are with the slab held still, so by the reduced mass the stretch of a bond to one of its atoms is too low, by up to about half where that atom is much the lighter. Reactants and products are each at their lowest found, and apart, from runs that aren't among those timed here. For a metal complex that any cycle doses, a whole silane, H2, O2, O3 and N2O, that is only among the forms in which it lands from the gas. Atoms count as bonded within 1.22 times the sum of their covalent radii plus 0.1 Å, and hollows of different stacking aren't told apart.", "search": "The learned potential PET-MAD began 18 scans and 40 guesses with the bonds half made, and refined the lowest, which it also tried at 24 other places. Another learned potential climbed from 32 copies of the lowest tops. DFT tried 4 of the lowest paths, and a lower one may exist. Moves between sites and conformers are taken to be faster than the step. One calculator jumped between all these structures, which is the likely cause of any warning on its trajectory's energy.", "known_errors": ["Against 15 barriers of small molecules on Ru, Rh, Ir and NiAl, derived from measurements (three are those of functionals that match molecular beams, one of them RPBE), the mean absolute error was 0.41 eV (46% of the mean size) in rev-vdW-DF2, 0.50 (55%) in r²SCAN+rVV10, 0.35 (39%) in optB88-vdW and 0.16 (18%) in RPBE. On average rev-vdW-DF2 put the 7 from the gas 0.56 eV (77%) too low, the 5 splittings on the surface 0.29 eV (31%) too low and the 3 recombinations 0.28 eV (22%) too high. In rev-vdW-DF2, 29 differences between them of over 0.2 eV (0.87 on average) were 58% off, and 86% had the right sign. So rev-vdW-DF2 missed our pass mark (0.2 eV and 25%, with differences under 50% off and 85% right in sign). RPBE met it. Trends between faces are barely tested. No measured case had a halogen, a precursor or a large ligand, or was on Mo or a silicide.", "In all 26 whole reactions that were checked against tabulated enthalpies (of metal halides, carbonyls and RuO₄), all four methods put the way from the gaseous precursor to the film too far uphill, by a mean 1.6 to 1.9 eV a molecule (47% to 57% of the mean size). Their spread doesn't show this error, and how it's shared among the steps is unknown.", "A random 162 steps were searched again on PET-MAD alone, about three times as hard and from another seed. In rev-vdW-DF2 its top was over 0.1 eV lower (about 14% of a typical barrier) in 24, and that much higher in 11. Only 10 of the lower ones were converged saddles that lead to the products, and those were at most 0.5 eV lower.", "As a test of the program alone, VASP made r²SCAN+rVV10 single points on the same structures for 1099 steps of smaller fragments without spin. Its barriers differed from our DFT code's by a mean 0.004 eV (0.6% of their mean size), and by at most 0.03."], "outcome": "The top is a saddle that was converged on DFT's forces, with a negative curvature along its mode. DFT relaxations from its two sides gave the structures before and after it. Those could stop at 0.05 eV/Å, so either may be a shelf and no true minimum. It's the highest point of a path of several stages, not all of which DFT followed.", "reaction_energy_eV": {"rev-vdW-DF2": -0.11, "r²SCAN+rVV10": -0.04, "optB88-vdW": -0.18, "RPBE": -0.1, "range": "0.14 eV, 130% of their mean size (0.14 eV without RPBE)", "signs": "agree"}, "in_rev-vdW-DF2": {"apart": {"AlCl2*": "Al to 2 Al and 2 Ni; Cl to 1 Al", "NiCl2*": "Ni to 2 Al and 2 Ni; Cl to 1 Al (×2)", "AlCl3*": "Al to 2 Al and 1 Ni; Cl to 1 Al (×2)", "NiCl*": "Ni to 2 Al and 2 Ni; Cl to 1 Al"}, "along_the_path": {"before": {"eV_against_the_top_on_the_structures_mesh": -0.53, "parting_Ni4–Cl5_Å": 2.33, "forming_Al1–Cl5_Å": 2.22, "bonded": "Al to 1 Al and 1 Ni; Cl to 1 Al (×2); Ni to 2 Al and 2 Ni; Cl to 1 Ni"}, "top": {"eV_against_the_top_on_the_structures_mesh": 0.0, "parting_Ni4–Cl5_Å": 4.17, "forming_Al1–Cl5_Å": 2.17, "bonded": "Al to 2 Al and 2 Ni; Cl to 1 Al; Ni to 2 Al and 2 Ni; Cl to 1 Ni"}, "after": {"eV_against_the_top_on_the_structures_mesh": -0.19, "parting_Ni4–Cl5_Å": 5.19, "forming_Al1–Cl5_Å": 2.26, "bonded": "Al to 2 Al and 1 Ni; Cl to 1 Al (×2); Ni to 2 Al and 1 Ni; Cl to 1 Ni"}}, "at_the_top": {"bonds_to_the_slab_Å": {"Al1–Ni(s)": [2.6, 2.64], "Al1–Al(s)": [2.94, 2.97], "Cl3–Al(s)": [2.46], "Ni4–Al(s)": [2.27, 2.27], "Ni4–Ni(s)": [2.45, 2.76], "Cl6–Ni(s)": [2.39]}, "own_bonds_Å": {"Al1–Cl2": 2.16, "Al1–Cl3": 2.26, "Al1–Cl5": 2.17, "Ni4–Cl6": 2.14}, "bader_charge_e": -1.4, "bader_charges_e": {"Al1": 2.0, "Cl2": -0.78, "Cl3": -0.84, "Ni4": -0.53, "Cl5": -0.79, "Cl6": -0.47}, "work_function_eV": {"clean": 4.89, "with_it": 5.68}, "d_band_centre_of_the_bonded_atoms_when_clean_eV": -1.53, "largest_move_of_a_slab_atom_Å": 0.22, "structure_Å": "Al1 0.00 0.00 2.10; Cl2 1.64 1.07 3.02; Cl3 -1.88 1.14 2.64; Ni4 -4.04 -2.50 1.54; Cl5 -0.17 -1.98 2.99; Cl6 -5.60 -1.32 2.40; Al(s) 1.61 -1.22 -0.07; Al(s) -1.83 1.27 0.18; Ni(s) -0.84 -1.05 -0.17; Ni(s) 0.68 1.10 -0.15; Al(s) -3.35 -1.10 -0.10; Al(s) -5.17 -3.61 -0.08; Ni(s) -5.91 -1.14 0.04; Ni(s) -2.61 -3.54 -0.15"}}, "run_times": ["a search for a fragment's poses with the learned potential PET-MAD (67 atoms): 300 s on 16 vCPUs (AMD EPYC).", "a search for a step's saddles with the learned potential PET-MAD (70 atoms): 1,477 s on 16 vCPUs (AMD EPYC).", "rev-vdW-DF2 search for a saddle and its ends in our DFT code, with the learned potential PET-MAD choosing the steps, 2 runs (70 atoms): 457 to 2,686 s each on 16 vCPUs (AMD EPYC).", "rev-vdW-DF2 relaxation of a slab in our DFT code (64 atoms): 23 s on 16 vCPUs (AMD EPYC).", "rev-vdW-DF2 single point on a slab in our DFT code, with a search for lower electronic states, 3 runs (64 to 70 atoms): 11 to 222 s each on 16 vCPUs (AMD EPYC).", "r²SCAN+rVV10 single point on a slab in our DFT code, with a search for lower electronic states, 2 runs (64 to 70 atoms): 71 to 123 s each on 16 vCPUs (AMD EPYC).", "optB88-vdW single point on a slab in our DFT code, with a search for lower electronic states, 2 runs (64 to 70 atoms): 18 to 42 s each on 16 vCPUs (AMD EPYC).", "RPBE single point on a slab in our DFT code, with a search for lower electronic states, 2 runs (64 to 70 atoms): 17 to 28 s each on 16 vCPUs (AMD EPYC).", "searches for saddles and their ends with a learned potential, and not DFT (70 atoms): 33 s on one shared H100.", "rev-vdW-DF2 force constants of an adsorbate by finite differences in our DFT code (70 atoms): 406 s on 16 vCPUs (AMD EPYC)."]}